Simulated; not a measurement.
{"material": "amorphous SiO₂/largely crystalline HfO₂ with an oxide layer of 50% Ge and 50% Mo", "family": "dipole layers between amorphous silica and largely crystalline hafnia", "design": {"dopant": "Mo", "codopant": "Ge", "share": 50}, "added_cations_1e14_per_cm2": {"Ge": 3.63, "Mo": 3.63}, "method": "Learned potentials made this structure. NEP89 quenched the two films, and PET-MAD relaxed them, and then, with every mass set to 25 u, melted the middle of the stack at 5000 K, held it at 3200 K for 4.5 ps, cooled it to 1400 K in 9 ps and then to 100 K, and relaxed it. r²SCAN at 500 eV (PAW, Γ point, dipole correction) then relaxed it for up to 12 steps, towards 0.12 eV/Å. Atoms tagged 0 stayed where the potentials put them, and those tagged 2 moved as one body. The undoped stacks' and crystalline oxides' values were calculated beforehand in the DFT code, with the same PAW files. A threshold shift is the vacuum step of a blank, which is the same stack with a layer of HfO₂, less this stack's.", "check_against_measurements": "This method missed its check: for six elements, differences between mean shifts were 0.32 V off, where 0.25 was allowed and predicting no change gives 0.44. That supports a large change's direction, and not its size. The other quantities are unchecked. No measured shift was compared for Ge. No measured shift was compared for Mo.", "limits": "There is no silicon channel, gate metal or fixed charge, and the layer was put at the interface by hand. The potentials have no explicit long-range electrostatics. PET-MAD's energies favour large dipoles more than r²SCAN's do, so it probably exaggerates differences between layers. The slab's free faces can set its gap. The melt's height is fixed by an assumed volume for each oxide, which the added thickness mostly repeats.", "note": "This is one small glass. Its step scatters from glass to glass by 0.6 to 1.2 V, depending on the layer, so only the mean of many is a prediction. A state's shares are as the DFT code divides it among the atoms, and another division would give other shares.", "zero_of_the_shifts": "The blank only adds HfO₂ to HfO₂, which should shift nothing, yet its vacuum step lies 0.26 ± 0.05 V from that of the stack with no layer, for an unknown cause. So the zero of these shifts is unsure by about that much, and those from the blank were mostly more negative than the measured ones.", "threshold_shift_of_all_cells_V": {"mean": -0.362, "standard_error": 0.067, "cells": 127, "mean_from_the_stack_with_no_layer": -0.097}, "r2SCAN": {"vacuum_step_hafnia_less_silica_eV": -1.514, "slab_gap_eV": 2.63, "highest_filled_state_shares": {"O": 0.95, "Si": 0.0, "Hf": 0.04, "Ge": 0.0, "Mo": 0.01}, "lowest_empty_state_shares": {"O": 0.37, "Si": 0.0, "Hf": 0.03, "Ge": 0.02, "Mo": 0.58}, "threshold_shift_V": -0.182, "largest_force_left_eV_per_angstrom": 1.466, "dopants": {"Ge": {"effective_coordination_number": 4.38, "oxygen_bond_angstrom": 1.784, "share_of_its_oxygens_on_Si": 0.18, "share_of_its_oxygens_on_Hf": 0.53}, "Mo": {"effective_coordination_number": 3.96, "oxygen_bond_angstrom": 1.786, "share_of_its_oxygens_on_Si": 0.06, "share_of_its_oxygens_on_Hf": 0.5}}, "Si_O_Si_bridges": 44, "oxygens_on_one_Si": 8, "O_O_bonds": 0}, "structure_from_the_learned_potentials": {"cell_angstrom": [10.5, 10.5, 30.0], "elements": "O O O O O Si Si O O O O O O O Si O O Si O O O Si Si Si Si O O Si O O O Si O Si O O O O O O O Si O O O Si O Si O O Si Si O O Si O Si O O Si Si O O O Si O Si O O Si O Si O O O O Hf Hf O Hf Hf O O O O O O O O Hf O O Hf Hf O Hf O Hf Hf O O O Hf O Hf Hf O Hf O Hf O O O O Hf O Hf Hf O Hf O Hf O Hf O O O O O O O O O O O O O O O Hf Hf Hf O O Ge O O O O O Mo O O O Ge O O O O O O Ge Mo O O O Ge Mo O O O Mo", "tags": "0001000011000001111000010111010011111001001001101011111011010011100111102112122122111112222121222111112112221121221212221112111222121122212121121111111111111111111111111111", "positions_angstrom": [[8.595, 2.858, 5.309], [7.49, 2.323, 7.619], [4.572, 2.184, 7.904], [2.896, 6.918, 11.992], [8.938, 7.068, 8.56], [7.246, 3.088, 6.21], [4.482, 1.883, 6.314], [7.182, 4.684, 6.493], [7.733, 2.43, 11.692], [3.256, 0.717, 9.77], [0.291, 10.341, 7.974], [3.583, 8.041, 5.857], [9.866, 8.601, 6.267], [5.073, 6.066, 6.421], [10.054, 2.414, 5.911], [9.475, 4.567, 11.648], [1.371, 4.615, 12.109], [4.679, 1.396, 9.282], [5.306, 2.28, 10.478], [5.875, 2.416, 5.63], [7.478, 7.368, 6.459], [3.532, 6.531, 6.461], [8.811, 2.454, 8.541], [0.786, 7.916, 15.088], [6.568, 6.095, 6.996], [8.762, 3.713, 9.481], [1.928, 8.983, 10.733], [2.2, 8.983, 17.452], [2.935, 6.519, 7.982], [3.367, 5.045, 10.119], [10.207, 0.818, 5.573], [3.209, 9.513, 6.445], [4.18, 4.727, 12.711], [8.51, 7.906, 9.946], [1.18, 8.229, 13.517], [2.067, 8.292, 15.985], [9.03, 1.139, 9.472], [2.65, 5.409, 5.647], [6.499, 6.269, 8.617], [5.751, 0.194, 9.007], [4.184, 0.282, 6.069], [2.167, 3.931, 6.188], [0.859, 5.409, 9.621], [8.343, 9.506, 8.086], [10.048, 2.59, 7.521], [6.604, 6.079, 10.256], [5.477, 2.098, 13.069], [9.527, 10.202, 8.983], [6.776, 4.567, 10.803], [0.786, 3.398, 5.485], [3.93, 5.765, 11.496], [1.598, 7.867, 11.945], [9.596, 9.111, 10.21], [4.463, 8.99, 10.398], [0.289, 5.413, 11.136], [2.064, 4.099, 7.823], [3.11, 9.577, 9.703], [3.458, 9.911, 17.366], [1.741, 9.798, 5.849], [8.181, 3.815, 10.98], [8.673, 8.107, 7.291], [3.147, 9.31, 8.047], [0.277, 6.978, 11.532], [5.278, 6.542, 11.033], [5.923, 9.689, 10.272], [3.262, 2.797, 5.784], [2.335, 5.307, 8.894], [7.019, 8.584, 9.99], [6.354, 0.113, 11.546], [6.239, 1.732, 11.713], [5.825, 5.971, 17.268], [0.245, 10.005, 6.383], [3.978, 2.826, 24.624], [2.424, 2.943, 20.87], [10.452, 6.481, 21.03], [1.537, 2.825, 24.685], [6.337, 2.676, 19.328], [2.686, 4.575, 24.259], [9.186, 8.074, 22.67], [4.51, 1.039, 17.261], [0.098, 6.324, 23.16], [9.227, 9.83, 24.621], [5.195, 6.126, 20.785], [5.035, 2.877, 21.015], [2.334, 7.861, 18.659], [10.157, 1.501, 18.862], [2.606, 9.908, 20.606], [9.226, 2.829, 24.623], [6.785, 2.827, 24.678], [2.685, 1.074, 24.258], [6.466, 1.077, 22.86], [6.346, 2.072, 17.476], [7.932, 4.576, 24.252], [1.142, 6.326, 19.414], [1.536, 9.823, 24.683], [0.099, 2.826, 23.154], [9.189, 1.083, 22.667], [8.812, 4.564, 20.519], [1.082, 2.975, 19.294], [10.342, 2.817, 21.017], [7.943, 1.452, 15.032], [9.969, 8.735, 15.729], [2.685, 8.073, 24.26], [7.371, 6.371, 14.833], [6.49, 6.588, 19.186], [5.348, 6.327, 23.15], [6.462, 4.577, 22.861], [7.933, 8.076, 24.252], [7.854, 2.81, 20.762], [3.465, 1.18, 20.561], [3.938, 1.077, 22.673], [7.935, 6.385, 20.698], [6.786, 6.327, 24.676], [3.979, 9.829, 24.63], [9.15, 8.037, 20.5], [3.937, 8.081, 22.674], [9.072, 1.155, 20.594], [7.935, 1.077, 24.25], [1.214, 1.076, 22.869], [0.101, 9.824, 23.154], [10.436, 1.68, 16.151], [3.786, 4.58, 20.561], [7.199, 4.568, 19.166], [5.348, 2.826, 23.152], [8.118, 6.61, 17.36], [2.417, 2.708, 13.846], [7.338, 0.612, 19.803], [1.212, 4.577, 22.873], [1.538, 6.324, 24.691], [3.981, 6.327, 24.627], [7.472, 8.489, 19.507], [6.786, 9.827, 24.678], [5.906, 4.178, 15.155], [9.969, 9.827, 20.966], [9.183, 4.582, 22.668], [3.934, 4.58, 22.67], [9.227, 6.326, 24.632], [2.706, 1.851, 18.607], [1.214, 8.071, 22.872], [4.463, 3.351, 14.09], [5.347, 9.827, 23.155], [3.646, 8.227, 20.521], [4.961, 0.874, 19.276], [6.464, 8.078, 22.862], [6.148, 9.776, 19.402], [6.079, 9.953, 17.564], [3.311, 5.324, 16.273], [1.406, 3.592, 17.155], [0.888, 9.879, 17.788], [7.267, 9.201, 15.061], [0.906, 3.083, 13.03], [3.835, 2.685, 16.105], [4.572, 3.903, 18.68], [10.138, 7.581, 18.618], [9.574, 7.372, 16.875], [10.319, 4.665, 19.159], [2.614, 6.429, 20.817], [8.538, 10.38, 17.28], [9.995, 3.324, 14.138], [5.076, 8.175, 19.106], [8.055, 6.653, 10.854], [9.101, 2.637, 15.523], [3.126, 3.971, 17.264], [0.567, 1.836, 11.96], [8.443, 4.032, 16.325], [0.223, 6.472, 15.762], [10.137, 0.475, 17.381], [7.023, 0.066, 15.994], [5.25, 9.677, 21.055], [5.369, 0.591, 15.441], [2.369, 4.75, 19.02], [7.01, 5.308, 16.079]]}, "structure_after_r2SCAN": {"cell_angstrom": [10.5, 10.5, 30.0], "elements": "O O O O O Si Si O O O O O O O Si O O Si O O O Si Si Si Si O O Si O O O Si O Si O O O O O O O Si O O O Si O Si O O Si Si O O Si O Si O O Si Si O O O Si O Si O O Si O Si O O O O Hf Hf O Hf Hf O O O O O O O O Hf O O Hf Hf O Hf O Hf Hf O O O Hf O Hf Hf O Hf O Hf O O O O Hf O Hf Hf O Hf O Hf O Hf O O O O O O O O O O O O O O O Hf Hf Hf O O Ge O O O O O Mo O O O Ge O O O O O O Ge Mo O O O Ge Mo O O O Mo", "tags": "0001000011000001111000010111010011111001001001101011111011010011100111102112122122111112222121222111112112221121221212221112111222121122212121121111111111111111111111111111", "positions_angstrom": [[8.595, 2.858, 5.309], [7.49, 2.323, 7.619], [4.572, 2.184, 7.904], [3.006, 6.99, 12.011], [8.938, 7.068, 8.56], [7.246, 3.088, 6.21], [4.482, 1.883, 6.314], [7.182, 4.684, 6.493], [7.902, 2.443, 11.575], [3.309, 0.741, 9.766], [0.291, 10.341, 7.974], [3.583, 8.041, 5.857], [9.866, 8.601, 6.267], [5.073, 6.066, 6.421], [10.054, 2.414, 5.911], [9.574, 4.629, 11.607], [1.577, 4.591, 12.0], [4.737, 1.395, 9.264], [5.424, 2.316, 10.387], [5.875, 2.416, 5.63], [7.478, 7.368, 6.459], [3.532, 6.531, 6.461], [8.811, 2.454, 8.541], [1.103, 8.59, 15.012], [6.568, 6.095, 6.996], [8.821, 3.757, 9.428], [1.968, 8.99, 10.65], [2.611, 9.95, 17.169], [2.935, 6.519, 7.982], [3.407, 5.103, 10.102], [10.207, 0.818, 5.573], [3.209, 9.513, 6.445], [4.385, 4.842, 12.663], [8.529, 7.92, 9.939], [1.388, 8.571, 13.406], [2.418, 9.204, 15.739], [9.029, 1.138, 9.467], [2.65, 5.409, 5.647], [6.499, 6.269, 8.617], [5.78, 0.175, 8.966], [4.184, 0.282, 6.069], [2.167, 3.931, 6.188], [0.889, 5.492, 9.622], [8.343, 9.506, 8.086], [10.048, 2.59, 7.521], [6.668, 6.092, 10.248], [5.723, 2.293, 12.95], [9.527, 10.202, 8.983], [6.861, 4.594, 10.815], [0.786, 3.398, 5.485], [4.018, 5.84, 11.457], [1.716, 7.948, 11.921], [9.625, 9.11, 10.201], [4.5, 9.038, 10.416], [0.41, 5.439, 11.162], [2.064, 4.099, 7.823], [3.163, 9.604, 9.682], [3.831, 10.934, 17.028], [1.741, 9.798, 5.849], [8.295, 3.877, 10.943], [8.673, 8.107, 7.291], [3.147, 9.31, 8.047], [0.411, 6.979, 11.646], [5.354, 6.616, 10.982], [5.969, 9.71, 10.263], [3.262, 2.797, 5.784], [2.335, 5.307, 8.894], [7.044, 8.588, 9.987], [6.444, 0.173, 11.491], [6.392, 1.8, 11.604], [6.161, 6.849, 17.03], [0.245, 10.005, 6.383], [4.464, 3.894, 24.458], [2.871, 4.012, 20.711], [10.904, 7.556, 20.868], [2.023, 3.893, 24.518], [6.783, 3.729, 19.208], [3.172, 5.642, 24.092], [9.672, 9.142, 22.504], [4.801, 2.099, 17.233], [0.584, 7.392, 22.994], [9.713, 10.897, 24.454], [5.629, 7.22, 20.62], [5.488, 3.934, 20.87], [2.765, 8.896, 18.426], [10.614, 2.513, 18.685], [3.104, 10.922, 20.482], [9.712, 3.897, 24.456], [7.271, 3.894, 24.511], [3.171, 2.142, 24.092], [6.952, 2.145, 22.693], [6.722, 3.126, 17.358], [8.418, 5.644, 24.085], [1.58, 7.393, 19.242], [2.022, 10.891, 24.517], [0.585, 3.894, 22.988], [9.675, 2.151, 22.5], [9.253, 5.628, 20.364], [1.531, 4.021, 19.128], [10.809, 3.855, 20.84], [8.31, 2.568, 14.906], [10.254, 9.448, 15.525], [3.171, 9.141, 24.094], [7.807, 7.23, 14.7], [6.966, 7.634, 18.948], [5.834, 7.395, 22.984], [6.948, 5.645, 22.694], [8.419, 9.143, 24.086], [8.322, 3.865, 20.62], [3.888, 2.226, 20.451], [4.424, 2.145, 22.506], [8.368, 7.455, 20.507], [7.272, 7.395, 24.509], [4.465, 10.897, 24.463], [9.588, 9.095, 20.362], [4.423, 9.148, 22.507], [9.535, 2.216, 20.438], [8.421, 2.145, 24.083], [1.7, 2.143, 22.702], [0.587, 10.892, 22.987], [10.862, 2.662, 15.97], [4.235, 5.654, 20.414], [7.62, 5.611, 19.057], [5.834, 3.894, 22.985], [8.409, 7.574, 17.276], [2.888, 3.046, 14.017], [7.8, 1.679, 19.621], [1.698, 5.645, 22.706], [2.025, 7.392, 24.524], [4.467, 7.395, 24.46], [7.95, 9.561, 19.291], [7.272, 10.895, 24.512], [6.384, 4.944, 14.866], [10.396, 10.892, 20.796], [9.669, 5.65, 22.501], [4.42, 5.648, 22.504], [9.713, 7.394, 24.465], [3.102, 2.783, 18.506], [1.7, 9.139, 22.705], [5.004, 3.639, 14.095], [5.833, 10.895, 22.988], [4.149, 9.237, 20.35], [5.39, 1.907, 19.179], [6.95, 9.145, 22.695], [6.625, 10.826, 19.251], [6.465, 11.038, 17.414], [3.611, 6.574, 16.22], [1.847, 4.644, 17.025], [1.266, 10.814, 17.479], [7.531, 10.384, 14.897], [1.304, 3.399, 13.337], [4.271, 3.806, 16.116], [4.978, 4.969, 18.573], [10.518, 8.599, 18.492], [9.907, 8.24, 16.818], [10.755, 5.718, 19.007], [3.051, 7.505, 20.648], [8.951, 11.46, 17.038], [10.509, 4.382, 14.194], [5.539, 9.196, 18.892], [8.106, 6.681, 10.866], [9.495, 3.684, 15.475], [3.532, 5.166, 17.127], [0.665, 2.019, 12.697], [8.827, 5.028, 16.352], [0.649, 7.248, 15.932], [10.562, 1.488, 17.225], [7.362, 1.215, 15.885], [5.762, 10.677, 20.886], [5.694, 1.869, 15.345], [2.785, 5.806, 18.9], [7.325, 6.143, 15.869]]}, "run_times": ["melt and quench of 2 cells with the learned potential PET-MAD, 64 runs (172 atoms): 2,213 to 8,244 s each on 4 vCPUs (AMD EPYC, Intel Xeon).", "r²SCAN relaxation, 128 runs (172 atoms): 115 to 1,035 s each on 16 vCPUs (AMD EPYC, Intel Xeon).", "HSE06 single point, 4 runs (172 atoms): 483 to 725 s each on 16 vCPUs (AMD EPYC, Intel Xeon)."]}